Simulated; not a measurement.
{"formula": "HfMnGa", "space_group": "P6_3/mmc", "property": "relaxed structure and formation energy", "method": {"name": "r²SCAN", "program": "dft", "known_error": "On magnetic metals in our tests, it missed measured formation enthalpies by 0.08 eV per atom and volumes by 2% on average. Its competing phases and elements may have used any of our builds. Put on one zero, their energies agreed within 0.13 meV per atom in nine of ten, but about one magnetic run in fifty ended in another state."}, "notes": ["A learned potential took the relaxation's first steps, and DFT finished it. No distortion of lower symmetry was looked for, except any that an order of spins or orbitals brings, so the crystal may be unstable against one.", "The values with spin–orbit coupling rest on a further run, with no atom moved and the spins started along c. All the others leave it out.", "The hull is built from a list of measured and predicted phases of these elements, in the same method. Most of those were relaxed by a learned potential and then loosely by DFT, which in a few left the potential's cell as it was.", "In our tests the cohesive energies of 22 transition metals missed by 0.4 eV per atom on average, and a compound carries its elements' errors in proportion.", "The states at the Fermi level are averaged over about 0.1 eV.", "The formation energy is relative to hcp Hf, antiferromagnetic δ-Mn (lower in r²SCAN than its usual form) and α-Ga.", "r²SCAN can give a metal moments that are too large, or that the real one lacks, and can choose the wrong order.", "r²SCAN's large moments on Mn made several metals' volumes over 5% too large in our tests."], "caution": "Some of these results are doubtful; see the notes after them.", "values": {"formation_energy_eV_per_atom": -0.399, "energy_above_hull_meV_per_atom": 8, "cohesive_energy_eV_per_atom": 4.54, "band_gap_eV": 0.0, "states_at_fermi_level_per_eV_per_atom": 0.41, "unenhanced_sommerfeld_coefficient_mJ_per_K2_per_mol_of_atoms": 0.96, "density_g_per_cm3": 9.97, "volume_Å3_per_atom": 16.84, "magnetic_order": "antiferromagnetic", "kind_of_order_is_decided_in_this_method": true, "net_moment_μB_per_formula_unit": 0.0, "formation_energy_with_spin_orbit_eV_per_atom": -0.399, "band_gap_with_spin_orbit_eV": 0.0, "states_at_fermi_level_with_spin_orbit_per_eV_per_atom": 0.41, "dimensions_of_bonding": 3, "is_polar": false, "nearest_neighbours_Å": {"Mn–Ga": 2.56, "Hf–Mn": 2.96}, "neighbours": {"Hf": "6 Mn at 2.96 Å, 6 Ga at 2.96 Å and 2 Hf at 2.97 Å", "Mn": "5 Ga (3 at 2.56 and 2 at 2.97 Å) and 6 Hf at 2.96 Å", "Ga": "5 Mn (3 at 2.56 and 2 at 2.97 Å) and 6 Hf at 2.96 Å"}, "shortest_distances_of_other_pairs_Å": {"Mn–Mn": 3.92, "Ga–Ga": 3.92}, "lowest_mixture_of_other_formulas": [{"formula": "HfGa", "space_group": "I4_1/amd", "share_of_atoms": 0.533, "formation_energy_eV_per_atom": -0.604, "structure_is_by_analogy": true}, {"formula": "Mn3Ga", "space_group": "I4/mmm", "share_of_atoms": 0.267, "formation_energy_eV_per_atom": -0.172, "structure_is_from": "the Materials Project"}, {"formula": "HfMn2", "space_group": "P6_3/mmc", "share_of_atoms": 0.2, "formation_energy_eV_per_atom": -0.192, "structure_is_from": "the Materials Project"}], "energy_above_that_mixture_meV_per_atom": 8}, "structure": {"cell": {"a": 4.43, "c": 5.944}, "sites": [["Hf", "2a", 0, 0, 0], ["Mn", "2c", "1/3", "2/3", 0.25], ["Ga", "2d", "1/3", "2/3", 0.75]], "relaxed_in": "r²SCAN", "before_relaxation": {"source": "a calculated one from the Alexandria database", "space_group": "P6_3/mmc", "cell": {"a": 4.298, "c": 5.856}, "sites": [["Hf", "2a", 0, 0, 0], ["Mn", "2c", "1/3", "2/3", 0.25], ["Ga", "2d", "1/3", "2/3", 0.75]]}}, "notes_on_the_results": {"notes": ["The HfGa in the mixture lies 29 meV per atom below a measured form, which is in space group Pbcm (COD 1522450).", "Another structure of this formula, one built by analogy with a form of HfMnAl, in space group Amm2, lies 6 meV per atom above the crystal.", "In its magnetic order, a distortion strains the crystal by up to 0.4% and shifts atoms by up to 0.02 Å, which is averaged out in the structure that is given."]}, "run_times": {"relaxation_and_ground_state": ["The learned potential PET-OMat, first guess at the structure, which DFT may not use (6 atoms): 8 s on 4 vCPUs (Intel Xeon).", "r²SCAN single point, 2 runs (6 atoms, spin-polarised): 21 s (100 k-points) and 22 s (384 k-points, light settings) on 4 vCPUs (Intel Xeon).", "r²SCAN relaxation, 3 runs (spin-polarised): from 16 s (6 atoms, 567 k-points, 5 steps) to 72 s (12 atoms, 288 k-points, 6 steps) on 16 vCPUs (Intel Xeon), summing to 2.2 min.", "r²SCAN single point, 7 runs (spin-polarised): from 14 s (6 atoms, 384 k-points, light settings) to 57 s (12 atoms, 192 k-points, light settings) on 4 vCPUs (Intel Xeon), summing to 3.6 min.", "r²SCAN single point, 3 runs (spin-polarised): from 20 s (12 atoms, 192 k-points, light settings) to 36 s (24 atoms, 96 k-points, light settings) on 16 vCPUs (Intel Xeon), summing to 76 s.", "r²SCAN single point with band energies (12 atoms, 450 k-points, bands at 210 k-points, spin-polarised): 68 s on 16 vCPUs (Intel Xeon).", "r²SCAN single point with density of states (12 atoms, 108 k-points, 864-point k-mesh for the density of states, spin-polarised): 21 s on 16 vCPUs (Intel Xeon).", "r²SCAN+SOC single point with density of states (12 atoms, 108 k-points, 864-point k-mesh for the density of states): 1.9 min on 16 vCPUs (Intel Xeon).", "Together these used 2.1 vCPU-hours."]}}